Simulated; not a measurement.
{"formula": "YPtSb", "space_group": "F-43m", "property": "relaxed structure and ground state", "method": {"name": "PBEsol", "program": "dft", "in_general": "The crystal is relaxed with density functional theory in a plane-wave PAW code, using PBEsol, a GGA functional, with spin. DFT starts from a learned potential's guess (PET-MAD or PET-OMat) where that lies near the starting structure, and from the starting structure too where the guess goes far. A few collinear magnetic orders are tried wherever a moment survives, and the relaxation keeps the starting symmetry unless such an order lowers it. All this is at 0 K, for perfectly ordered crystals, without zero-point energy, spin–orbit coupling, a Hubbard U or long-range dispersion forces."}, "structure": {"cell": {"a": 6.529}, "sites": [["Y", "4a", 0, 0, 0], ["Pt", "4c", 0.25, 0.25, 0.25], ["Sb", "4b", 0.5, 0.5, 0.5]], "relaxed_in": "PBEsol", "starting_structure": "a measured one from the Crystallography Open Database", "before_relaxation": {"space_group": "F-43m", "cell": {"a": 6.516}, "sites": [["Y", "4a", 0, 0, 0], ["Pt", "4c", 0.25, 0.25, 0.25], ["Sb", "4b", 0.5, 0.5, 0.5]]}}, "values": {"volume_Å3_per_atom": 23.2, "density_g_per_cm3": 9.68, "formation_energy_eV_per_atom": -1.234, "band_gap_eV": 0.35, "least_direct_gap_eV": 0.35, "magnetic_order": "none"}, "measured": ["Measured at an unlisted temperature: a = 6.516 Å (Proc. Rare Earth Res. Conf., 11th 2, 642, 1974; COD 1537831). The relaxed volume is 0.6% larger."], "notes_on_the_results": {"notes": ["Relaxed YPtSb: space group F-43m, 3 atoms in the primitive cell, 23.20 Å³ per atom, 9.68 g/cm³", "Neighbours: Y has 4 Pt at 2.83 Å and 6 Sb at 3.26 Å. Pt has 4 Sb at 2.83 Å and 4 Y at 2.83 Å. Sb has 4 Pt at 2.83 Å and 6 Y at 3.26 Å.", "Formation energy: −1.234 eV per atom, from hcp Y (space group P6_3/mmc), fcc Pt (space group Fm-3m) and rhombohedral Sb (space group R-3m).", "Magnetism: no moments survive from a start with parallel spins.", "Band gap (PBEsol): 0.35 eV, direct, at Γ."]}, "run_times": {"this_calculation": ["PBEsol single point, 4 runs (3 atoms): from 4 s (6×6×6 k-mesh, light settings) to 7 s (6×6×6 k-mesh, spin-polarised, light settings) on 4 vCPUs (Intel Xeon), summing to 24 s.", "PBEsol relaxation (3 atoms, 7×7×7 k-mesh, 4 steps): 7 s on 4 vCPUs (Intel Xeon).", "PBEsol single point with band energies, 3 runs (3 atoms, 7×7×7 k-mesh): from 5 s (bands at 72 k-points) to 6 s (bands at 2 k-points) on 4 vCPUs (Intel Xeon), summing to 17 s.", "Together these used 3.2 vCPU-minutes."]}}